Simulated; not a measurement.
{"material": "amorphous Co₈₁B₁₀P₉", "nominal_atomic_percent": {"B": 10.0, "Co": 81.0, "P": 9.0}, "how_its_cells_were_made": "The learned potential PET-OMat-S 1.0 cooled 4 melts of about 100 atoms (starting temperature 2500 to 2600 K) at 68 to 71 K/ps, with its pressure corrected to DFT's, to 45% of their starting temperature, and then to 300 K in a few ps. VASP, in r²SCAN at one k-point, with collinear spin from a ferromagnetic start, then relaxed each glass's atoms and volume at 0 K. So fast a quench leaves more disorder than a real glass has, and the composition may really crystallise or unmix.", "cell": "Number 4 of 4. One cell's values scatter about the glass's.", "atoms_in_the_cell": {"B": 10, "Co": 81, "P": 9}, "structure": {"method": "A learned potential's quench, relaxed in r²SCAN by VASP.", "cubic_cell_side_angstrom": 10.139, "positions_angstrom": {"B": [[8.24, 6.92, 3.48], [2.05, 9.15, 0.13], [0.71, 5.75, 9.0], [4.96, 7.94, 7.98], [3.4, 7.88, 7.01], [3.85, 3.24, 6.06], [3.5, 6.47, 0.23], [0.86, 5.82, 6.04], [3.17, 5.92, 4.17], [9.33, 4.99, 8.57]], "Co": [[4.9, 5.73, 5.13], [9.29, 6.95, 1.62], [7.56, 5.45, 4.75], [0.23, 0.91, 2.86], [7.58, 3.34, 3.7], [7.3, 5.5, 2.26], [8.94, 4.65, 0.49], [8.49, 9.19, 7.71], [3.41, 3.9, 4.13], [7.71, 7.91, 5.4], [4.26, 9.82, 7.72], [5.19, 7.87, 5.95], [2.12, 0.6, 1.49], [4.02, 4.38, 0.35], [0.79, 4.43, 7.56], [5.06, 4.46, 7.44], [9.02, 6.13, 6.86], [3.62, 9.51, 5.23], [3.91, 7.69, 3.64], [2.05, 0.58, 8.95], [7.23, 6.63, 0.22], [0.39, 9.01, 1.27], [9.61, 8.86, 3.67], [5.6, 8.43, 9.94], [0.14, 0.94, 7.21], [3.23, 8.15, 1.42], [6.82, 1.53, 5.23], [7.91, 1.4, 7.31], [2.24, 7.35, 5.34], [8.58, 10.08, 5.47], [3.0, 3.19, 7.92], [6.93, 7.56, 7.98], [9.16, 0.69, 9.33], [1.39, 5.13, 4.17], [1.98, 9.27, 3.44], [9.83, 6.75, 4.64], [2.96, 5.53, 2.15], [1.58, 2.95, 5.51], [0.45, 8.88, 8.91], [1.41, 6.98, 7.61], [9.37, 2.05, 5.0], [7.96, 0.83, 3.29], [7.65, 8.53, 2.41], [3.72, 2.47, 2.3], [3.22, 8.05, 9.03], [5.3, 4.27, 2.72], [7.62, 3.61, 6.48], [1.38, 3.25, 2.56], [5.88, 1.91, 2.96], [0.95, 0.25, 5.15], [6.17, 7.07, 3.66], [2.8, 1.25, 6.57], [6.02, 9.58, 4.26], [2.81, 5.06, 6.23], [5.15, 6.41, 1.46], [6.37, 4.36, 0.42], [5.32, 2.02, 7.07], [10.09, 8.39, 6.27], [1.43, 4.29, 10.12], [4.33, 1.61, 4.73], [9.37, 4.88, 3.12], [8.98, 3.06, 8.7], [7.8, 2.24, 0.7], [0.25, 2.17, 0.6], [5.67, 3.57, 5.07], [1.44, 6.94, 0.24], [5.33, 2.28, 0.61], [5.16, 6.21, 9.13], [6.39, 0.21, 1.32], [8.05, 8.81, 10.08], [1.94, 9.28, 7.06], [9.25, 6.97, 9.15], [4.08, 0.04, 0.27], [6.38, 9.78, 6.68], [2.78, 2.44, 0.21], [2.92, 5.52, 8.65], [9.61, 4.28, 5.42], [1.32, 7.22, 2.86], [6.41, 0.58, 9.07], [7.36, 5.06, 8.51], [4.13, 0.1, 2.8]], "P": [[5.38, 8.57, 2.1], [9.23, 2.79, 2.4], [6.74, 2.89, 8.74], [0.77, 5.32, 1.72], [6.57, 5.92, 6.62], [4.19, 1.58, 8.87], [8.75, 0.21, 1.37], [0.96, 2.49, 8.65], [2.28, 1.49, 3.77]]}}, "density": {"method": "The volume that VASP's r²SCAN gave after the learned potential's quench.", "known_error": "Against 31 measured amorphous metals it was 3% high on average, and its root-mean-square error in a change was 9%.", "g_per_cm3": 8.22}}